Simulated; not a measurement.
{"formula": "AgSbSe2", "space_group": "Pnma", "property": "Bader charges", "method": {"name": "r²SCAN+rVV10, with Bader's analysis of the density", "program": "our DFT code", "known_error": "In our tests on over 100 crystals, our DFT code's and VASP's mean charges of an element differed by 0.01 e in the median, and by about 0.3 e at most, in perchlorates, where our DFT code's match a calculation with all the electrons."}, "notes": ["A Bader charge is not an oxidation state: in a salt it's usually smaller, and in an alloy it also counts how the atoms share the space.", "Our own script averages the atoms' charges, and gives any maximum of the density on a bond between two like atoms of a non-metal or metalloid to those atoms.", "The values leave out spin–orbit coupling.", "The remaining notes are on the crystal's structure and ground state.", "r²SCAN+rVV10 puts Cu's and Ag's filled d levels too high, so such a compound's gap is typically 0.6 to 1.1 eV too narrow, and can close."], "caution": "The crystal's structure or ground state is in some doubt; see the notes after the results.", "structure": {"cell": {"a": 6.458, "b": 4.052, "c": 16.142}, "sites": [["Ag", "4c", 0.2356, 0.25, 0.176], ["Sb", "4c", 0.2416, 0.25, 0.9434], ["Se", "4c", 0.1376, 0.25, 0.5812], ["Se", "4c", 0.328, 0.25, 0.3339]], "relaxed_in": "r²SCAN+rVV10", "starting_structure": "a calculated one from the Open Quantum Materials Database"}, "values": {"mean_charges_e": {"Ag": 0.35, "Sb": 0.97, "Se": -0.66}, "mean_basin_volumes_Å3": {"Ag": 22.9, "Sb": 24.6, "Se": 29.0}}, "ground_state": {"method": "r²SCAN+rVV10", "program": "our DFT code", "energy_above_hull_meV_per_atom": 28, "magnetic_order": "none"}, "notes_on_the_results": {"notes": ["The remaining notes are on the crystal's structure and ground state.", "The crystal lies 28 meV per atom above another structure of this formula, one built by analogy in space group C2/c."]}, "run_times": {"this_property": ["Our DFT code, r²SCAN+rVV10 single point with Bader charges (16 atoms, 100 k-points): 18 s on 16 vCPUs (Intel Xeon)."]}}